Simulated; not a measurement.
{"formula": "Fe3Se4", "space_group": "C2/m", "property": "band gap", "method": {"name": "HSE06, without phonons or spin–orbit coupling", "program": "dft", "known_error": "In our tests HSE06 left no gap in two magnets that are measured to have one of about 1 eV or more."}, "notes": ["The calculation keeps the crystal's symmetry, so it could miss a gap that needs orbitals or charges to order, or atoms to pair.", "The remaining notes are on the crystal's structure and ground state.", "A real form can lie above another if it is made at high pressure or temperature. DFT can also misrank two forms, as r²SCAN puts rutile above anatase, and hcp Co above bcc.", "Without a U, r²SCAN can turn an insulating sulfide or selenide with moments into a metal, as r²SCAN did GaV₄S₈ in our tests, though most such metals had no gap in HSE06 either.", "r²SCAN can give a metal moments that are too large, or that the real one lacks, and can choose the wrong order."], "caution": "The crystal's structure or ground state is in some doubt; see the notes after the results.", "values": {"band_gap_eV": 0.0}, "measured": ["Measured: band gap 0 eV (metallic, no gap)."], "structure": {"cell": {"a": 14.853, "b": 3.445, "c": 7.17, "beta": 128.33}, "sites": [["Fe", "2a", 0, 0, 0], ["Fe", "4i", 0.227, 0, 0.3106], ["Se", "4i", 0.1226, 0, 0.4731], ["Se", "4i", 0.3764, 0, 0.0098]], "relaxed_in": "r²SCAN", "starting_structure": "a measured one from the Crystallography Open Database"}, "ground_state": {"method": "r²SCAN", "program": "dft", "energy_above_hull_meV_per_atom": 83, "band_gap_eV": 0.0, "magnetic_order": "antiferromagnetic"}, "notes_on_the_results": {"notes": ["The remaining notes are on the crystal's structure and ground state.", "The crystal's relaxation moved far from the starting structure.", "Its volume ends 16% larger and its cell's a ends 17% longer than in the measured structure from which it began, which is beyond the usual error.", "Another structure of this formula, one built by analogy with a form of Co₃Se₄, in space group Fd-3m, lies 26 meV per atom below the crystal.", "Another structure of this formula, a measured one (COD 1527086) in space group C2/m too but with its atoms arranged differently, lies 13 meV per atom above the crystal.", "In its magnetic order, a distortion strains the crystal by up to 0.3% and shifts atoms by up to 0.04 Å, which is averaged out in the structure that is given."]}, "run_times": {"this_property": ["HSE06 single point with band energies, 2 runs (14 atoms, 60 k-points, bands at 6 k-points, spin-polarised): 9.8 to 14 min each on 32 vCPUs (AMD EPYC).", "PBEsol+U single point, 2 runs (14 atoms, 12 k-points, spin-polarised): 7 to 9 s each on 4 vCPUs (AMD EPYC).", "PBEsol+U search for the lowest filling of the orbitals (14 atoms, 12 k-points, spin-polarised, light settings): 36 s on 4 vCPUs (AMD EPYC).", "Together these used 13 vCPU-hours."]}}